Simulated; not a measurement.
{"formula": "LaNi", "space_group": "Cmcm", "property": "relaxed structure and ground state", "method": {"name": "LAK", "program": "VASP 6.6.1", "in_general": "The crystal is relaxed with density functional theory in VASP, a plane-wave PAW code, using LAK, a meta-GGA functional, with spin. DFT starts from a learned potential's guess (PET-MAD or PET-OMat) where that lies near the starting structure, and from the starting structure too where the guess goes far. A few collinear magnetic orders are tried wherever a moment survives, and the relaxation keeps the starting symmetry unless such an order lowers it. All this is at 0 K, for perfectly ordered crystals, without zero-point energy, spin–orbit coupling, a Hubbard U or long-range dispersion forces. VASP gives the energies, forces and stresses, and our own optimiser moves the atoms and the cell, with the stress corrected for the finite cutoff."}, "values": {"volume_Å3_per_atom": 24.65, "density_g_per_cm3": 6.65, "formation_energy_eV_per_atom": -0.14, "band_gap_eV": 0.0, "magnetic_order": "none"}, "structure": {"cell": {"a": 3.907, "b": 11.414, "c": 4.423}, "sites": [["La", "4c", 0, 0.133, 0.25], ["Ni", "4c", 0, 0.4316, 0.25]], "relaxed_in": "LAK", "starting_structure": "a calculated one from the Materials Project", "before_relaxation": {"space_group": "Cmcm", "cell": {"a": 3.81, "b": 10.904, "c": 4.363}, "sites": [["La", "4c", 0, 0.1335, 0.25], ["Ni", "4c", 0, 0.4272, 0.25]]}}, "notes_on_the_results": {"notes": ["Relaxed LaNi: space group Cmcm, 4 atoms in the primitive cell, 24.65 Å³ per atom, 6.65 g/cm³", "Neighbours: La has 7 Ni (2 at 3.02, 4 at 3.04 and 1 at 3.41 Å) and 8 La (2 at 3.76, 2 at 3.91 and 4 at 3.98 Å). Ni has 2 Ni at 2.71 Å (110° apart) and 7 La (2 at 3.02, 4 at 3.04 and 1 at 3.41 Å).", "Formation energy: −0.140 eV per atom, from double hcp La (space group P6_3/mmc, antiferromagnetic in LAK, unlike the real metal) and ferromagnetic fcc Ni (space group Fm-3m).", "Magnetism: no moments. No lower state came from starting with parallel spins.", "Band gap (LAK): none, so it is a metal. The density of states at the Fermi level, averaged over about 0.1 eV, is 0.85 per eV per atom."]}, "run_times": {"this_calculation": ["VASP, LAK single point, 3 runs (4 atoms, light settings): from 1.9 min (240 k-points) to 4.6 min (240 k-points, spin-polarised) on 4 vCPUs (Intel Xeon), summing to 8.7 min.", "The learned potential PET-OMat, finite-difference Hessian to precondition DFT's relaxation, 2 runs (4 atoms): 9 to 12 s each on 4 vCPUs (AMD EPYC).", "VASP, LAK relaxation, 2 runs (4 atoms): 6.3 min (216 k-points, 5 steps) and 33 min (1,152 k-points, 8 steps) on 16 vCPUs (AMD EPYC).", "VASP, LAK single point with band energies (4 atoms, 480 k-points, bands at 214 k-points): 8.8 min on 16 vCPUs (Intel Xeon).", "Together these used 13 vCPU-hours."]}}